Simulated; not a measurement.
{"reaction": "[Au(H₂O)₄]³⁺ + C₂H₈N₂ ⇌ [Au(C₂H₈N₂)(H₂O)₂]³⁺ + 2 H₂O", "what": "Binding of C₂H₈N₂, to give Au(III) with 1 × ethylenediamine, at a net charge of +3", "ligand": {"name": "ethylenediamine", "as_a_neutral_molecule": "C₂H₈N₂", "SMILES_without_its_movable_protons,_and_with_its_donors_numbered": "[NH2:1]CC[NH2:2]"}, "about": "An equilibrium in water at 25 °C and infinite dilution, of the sort that decides what wet etches, cleans and polishes dissolve and keep in solution. A complex here has one central atom, and is given in its lowest form found, with whatever number of bound waters that has. Ions and ligands are crossed to fill series, so many of these species would really precipitate, polymerise or react further, or form too slowly to be seen, and none of that is considered.", "series": ["Binding of C₂H₈N₂, to give M(III) with 1 × ethylenediamine, at a net charge of +3", "Binding of L, with a charge of 0, to give Au(III) with 1 × L, at a net charge of +3", "Binding of C₂H₈N₂, to give Au(III) with n × ethylenediamine, at a net charge of +3"], "method": {"solvent": "There are two models of the water, both inside a continuum. The fuller one gives each solute 12 explicit outer waters, beyond any that are bound to its centre. The other has no outer waters. The continuum has no hydrogen bonds, and hydrates small or highly charged ions too weakly, so without outer waters a reaction that neutralises charge is often too favourable by many powers of ten.", "structures": "The learned potential OrbMol-v2, with a cheap continuum and corrections from DFT, searched the number of bound waters, the donors, the protons' places, the shape and the conformation. The lowest forms were then relaxed in B3LYP-D4 by PySCF, in C-PCM water with SMD's radii, with def2-SVP on H to F, def2-TZVP on heavier atoms (less the main groups' f functions), and diffuse functions on N, chalcogens and halogens. They were ranked by their free energy in ωB97M-V, the main method, less 8 kJ/mol for each bound water, which is our estimate of its gain from outer waters. The lowest was given outer waters, as were any close second and any likely form with one or two more bound waters, which may last only among outer ones. The lowest of those was then taken, by that method and the potential's vibrations, or by DFT's own where those were in doubt. It's used in every method. The model with no outer waters uses the form from which that cluster was begun, which needn't be its own lowest. Except under its clusters, a species is described below as it is with no outer waters.", "outer_waters": "The learned potential searched about 250 arrangements of the outer waters on that form, and B3LYP-D4 relaxed the whole of the likeliest cluster in which the solute keeps its protons and ligands. Its vibrations are from one-sided differences of DFT's forces, less the potential's estimate of their anharmonic error. A solute X has the chemical potential of X(H₂O)₁₂, less that of (H₂O)₁₂ at a twelfth of the liquid's concentration. One minimum so stands for the liquid's many arrangements. Bound waters may come off as it relaxes, which leaves more than 12 outer ones, and those further ones are subtracted at water's own chemical potential. The solute's conformation isn't searched again among the waters, so it may keep an inner hydrogen bond that they would really open. A free ligand, or an ion with only water's ligands, usually has the mean of two or three independent searches. Any CCSD(T) value with outer waters is ωB97M-V's, plus what CCSD(T) changes in the reaction without them, in which each proton is for this counted as H₃O⁺ less H₂O. There is none if a species has another form among the waters.", "free_energies": "All methods share the terms for nuclear motion: a rigid rotor with B3LYP-D4's unscaled harmonic vibrations, from differences of its forces, with Grimme's free-rotor entropy for modes under about 100 cm⁻¹. Small imaginary wavenumbers, which waters' nearly free turns often give, count as real. The terms include the spin's multiplicity and the symmetry number, which for a complex and its clusters is that of its donors on the nearest ideal polyhedron, halved if it's chiral and its ligand isn't. A linear complex has the whole molecule's, if that is larger. Other forms, conformers and orbital degeneracy aren't counted. Solutes are at 1 mol/L, and water is the pure liquid.", "energies": "Final energies are single points by PySCF, in the def2-TZVPD basis with density fitting, in SMD's continuum of water at 25 °C, with SMD18's radii for Br and I and at least 2 Å for each metal. Elements past Kr have def2's scalar-relativistic core potentials, and there is no other relativity, no spin–orbit coupling and no counterpoise correction. The second continuum is C-PCM, with 1.2 times the van der Waals radii (1.32 Å for H, and at least 2.4 Å for metals) and no surface tensions. The values in a vacuum are on the same structures. There most ions with two or more negative charges don't bind their last electrons, which only the basis holds in. CCSD(T) is a composite estimate of its basis limit in a vacuum, with ωB97M-V's solvation energy added: Hartree–Fock in quadruple zeta, MP2's correlation extrapolated from triple and quadruple zeta (both by PySCF), and Psi4's DLPNO-CCSD(T) less its local MP2 in triple zeta, with its normal cut-offs, but for a tight one on pairs and looser ones on triples. The bases are jun-cc-pV(n+d)Z for H, B to F and Al to Cl, cc-pwCVnZ for the d block, and aug-cc-pwCVnZ less its highest diffuse shell for the heavier p block, with core potentials from Cu on. The d block's outer cores and the heavier p block's d shells are correlated, and other cores are frozen. On 14 small reactions of ours, the local approximation was 0.014 eV (0.6% of their mean size) from canonical CCSD(T) on average, and at most 0.04 eV (3%), and bound every complex a little too weakly.", "water": "With outer waters, a water molecule's chemical potential is the step from (H₂O)₁₂ to (H₂O)₁₃, by the means of about 16 searches of each. Without them, it's that of one molecule in the continuum, at 55.34 mol/L.", "properties": "Charges, spins and Wiberg's bond orders are of ωB97M-V's orbitals in SMD, in intrinsic atomic orbitals that are built on the free atoms' Hartree–Fock orbitals. The frontier levels are that calculation's too, where the lowest empty one is often a diffuse state, and the dipole is about the centre of mass.", "tests": "Of 464 species that were searched again with twice the starts, 13 came out over 14 kJ/mol lower with outer waters, which is 2.5 powers of ten in a constant, and 13 as much higher. The largest fall was 25 kJ/mol. Of 925 searches of outer waters on ions that had several, 1 ended over 25 kJ/mol above their middle one, or the lower of two. Such a stray is left out, but wouldn't be noticed in a complex with a ligand, which nearly always has only one. In 189 reactions with no outer waters, ωB97M-V/def2-QZVPPD was 2.9 kJ/mol from the main method on average (4.2% of their free energies' mean size). In 189 reactions with no outer waters, ωB97M-V by Psi4 was 0.9 kJ/mol from the main method on average (1.3% of their free energies' mean size).", "runs": "The runs below include those on rival forms, whose warnings needn't apply to the forms that are used."}, "doubts": ["Some of these results are doubtful; see the notes after them."], "results": [{"model": "with 12 outer waters", "equation": "[Au(H₂O)₄]³⁺ + C₂H₈N₂ ⇌ [Au(C₂H₈N₂)(H₂O)₂]³⁺ + 2 H₂O", "known_error": "Against 553 binding constants that were measured, or follow from measured constants, ωB97M-V's values with 12 outer waters were 2.5 powers of ten off on average (50% of their mean size), with a mean error of +1.8. The other methods' average misses were: PBE0-D3(BJ) 3.3, r²SCAN-D4 2.9, CCSD(T) 2.5 (on 131). Between like-charged cases that differ only in the ion or the ligand, the 2741 changes were off by 67% of their measured mean size, and 92% of the 1754 of a power of ten or more had the right sign. Within one oxidation state, the 2708 changes were off by 67% of their measured mean size, and 92% of the 1736 of a power of ten or more had the right sign. The check of ωB97M-V, whose marks were 2 powers of ten, 50% and 85%, was missed. For the 172 with a ligand that we class, like this one, as binding by two donors, the mean error was +2.3, with a standard deviation of 1.8. For the 21 with this ligand, the mean error was +2.8, with a standard deviation of 1.6. Too few have this case's charges or this ion to give an error for those.", "scatter": "Independent searches of one solute's outer waters scatter by about 6 kJ/mol, which here is a standard deviation of about 1.3 in the value.", "log₁₀ K of binding": {"ωB97M-V": 31.8, "PBE0-D3(BJ)": 30.8, "r²SCAN-D4": 28.1, "CCSD(T)": 36.0}, "agreement": "The 4 methods agree in sign, and span 7.9, or 25% of ωB97M-V's value. They share the structures and the model of the water, whose errors aren't in that spread."}, {"model": "with no outer waters", "equation": "[Au(H₂O)₄]³⁺ + C₂H₈N₂ ⇌ [Au(C₂H₈N₂)(H₂O)₂]³⁺ + 2 H₂O", "known_error": "Against 553 binding constants that were measured, or follow from measured constants, ωB97M-V's values with no outer waters were 9.3 powers of ten off on average (185% of their mean size), with a mean error of +9.3. The other methods' average misses were: PBE0-D3(BJ) 10.0, r²SCAN-D4 10.1, LC-ωPBE-D3(BJ) 10.4, CCSD(T) 9.1 (on 188). Between like-charged cases that differ only in the ion or the ligand, the 2741 changes were off by 121% of their measured mean size, and 93% of the 1754 of a power of ten or more had the right sign. Within one oxidation state, the 2708 changes were off by 120% of their measured mean size, and 93% of the 1736 of a power of ten or more had the right sign. The check of ωB97M-V, whose marks were 2 powers of ten, 50% and 85%, was missed. For the 172 with a ligand that we class, like this one, as binding by two donors, the mean error was +9.8, with a standard deviation of 4.6. For the 21 with this ligand, the mean error was +5.5, with a standard deviation of 1.2. Too few have this case's charges or this ion to give an error for those.", "log₁₀ K of binding": {"ωB97M-V": 47.8, "PBE0-D3(BJ)": 50.0, "r²SCAN-D4": 48.4, "LC-ωPBE-D3(BJ)": 50.0, "CCSD(T)": 52.0}, "agreement": "The 5 methods agree in sign, and span 4.2, or 9% of ωB97M-V's value. They share the structures and the model of the water, whose errors aren't in that spread.", "in_another_continuum": {"ωB97M-V in C-PCM": 59.0}}], "free_energy's_parts_kJ_per_mol": {"ωB97M-V energy in a vacuum": -463.9, "ωB97M-V SMD solvation": 202.6, "B3LYP-D4 nuclear motion, with spin and symmetry": -11.5, "total with no outer waters": -272.8, "ωB97M-V change to the model with outer waters": 91.3, "total with 12 outer waters": -181.5}, "species": [{"species": "[Au(H₂O)₄]³⁺", "spin": "singlet", "spins_tried": ["singlet"], "coordination_number": 4, "shape": "square planar", "bonds_to_the_centre": [{"donor": "H₂O", "B3LYP-D4_lengths_Å": [2.005, 2.006, 2.009, 2.01], "ωB97M-V_bond_orders": [0.42, 0.42, 0.41, 0.41]}], "ωB97M-V_charges_e": {"Au": 1.64, "H₂O, on average": 0.34}, "most_positive_proton": {"on": "O", "ωB97M-V_charge_e": 0.486, "B3LYP-D4_bond_length_Å": 0.983}, "ωB97M-V_levels_eV": {"highest filled": -14.018, "lowest empty": -3.319}, "ωB97M-V_dipole_D": 3.9, "ωB97M-V_SMD_solvation_energy_kJ_per_mol": -2178.4, "CCSD_T1_diagnostic": 0.0157, "B3LYP-D4_zero_point_energy_kJ_per_mol": 276.8, "B3LYP-D4_symmetric_stretch_of_the_bonds_to_the_centre_cm⁻¹": 516, "symmetry_number": 8, "searched": {"relaxations by the learned potential": 264, "constitutions ranked by DFT": 4, "forms that DFT began to relax": 7}, "its_clusters_with_outer_waters": [{"hydrogen_bonds_given_to_the_outer_waters": 8, "hydrogen_bonds_taken_from_them": 1, "ωB97M-V_charge_on_them_e": 1.13, "B3LYP-D4_bonds_to_the_centre_Å": {"H₂O": [1.992, 2.002, 2.002, 2.007]}, "ωB97M-V_chemical_potential_less_that_with_no_outer_waters_kJ_per_mol": -177.4}, {"hydrogen_bonds_given_to_the_outer_waters": 8, "hydrogen_bonds_taken_from_them": 0, "ωB97M-V_charge_on_them_e": 1.13, "B3LYP-D4_bonds_to_the_centre_Å": {"H₂O": [1.994, 1.999, 1.999, 2.001]}, "ωB97M-V_chemical_potential_less_that_with_no_outer_waters_kJ_per_mol": -181.1}, {"hydrogen_bonds_given_to_the_outer_waters": 8, "hydrogen_bonds_taken_from_them": 1, "ωB97M-V_charge_on_them_e": 1.11, "B3LYP-D4_bonds_to_the_centre_Å": {"H₂O": [1.993, 2.0, 2.009, 2.01]}, "ωB97M-V_chemical_potential_less_that_with_no_outer_waters_kJ_per_mol": -176.1}]}, {"species": "C₂H₈N₂", "spin": "singlet", "most_positive_proton": {"on": "N", "ωB97M-V_charge_e": 0.289, "B3LYP-D4_bond_length_Å": 1.022}, "ωB97M-V_most_negative_donor's_charge_e": -0.72, "ωB97M-V_levels_eV": {"highest filled": -8.885, "lowest empty": 1.43}, "ωB97M-V_dipole_D": 0.48, "ωB97M-V_SMD_solvation_energy_kJ_per_mol": -39.3, "CCSD_T1_diagnostic": 0.0093, "B3LYP-D4_zero_point_energy_kJ_per_mol": 288.7, "symmetry_number": 2, "searched": {"relaxations by the learned potential": 132, "constitutions ranked by DFT": 1, "forms that DFT began to relax": 5}, "its_clusters_with_outer_waters": [{"hydrogen_bonds_given_to_the_outer_waters": 0, "hydrogen_bonds_taken_from_them": 2, "ωB97M-V_charge_on_them_e": -0.24, "ωB97M-V_chemical_potential_less_that_with_no_outer_waters_kJ_per_mol": 13.5}, {"hydrogen_bonds_given_to_the_outer_waters": 1, "hydrogen_bonds_taken_from_them": 2, "ωB97M-V_charge_on_them_e": -0.2, "ωB97M-V_chemical_potential_less_that_with_no_outer_waters_kJ_per_mol": 15.6}, {"hydrogen_bonds_given_to_the_outer_waters": 1, "hydrogen_bonds_taken_from_them": 2, "ωB97M-V_charge_on_them_e": -0.24, "ωB97M-V_chemical_potential_less_that_with_no_outer_waters_kJ_per_mol": 13.2}]}, {"species": "[Au(C₂H₈N₂)(H₂O)₂]³⁺", "spin": "singlet", "spins_tried": ["singlet"], "coordination_number": 4, "shape": "square planar", "opposite_each_other": ["H₂O and amine N of C₂H₈N₂", "H₂O and amine N of C₂H₈N₂"], "bonds_to_the_centre": [{"donor": "amine N of C₂H₈N₂", "B3LYP-D4_lengths_Å": [2.023, 2.024], "ωB97M-V_bond_orders": [0.54, 0.54]}, {"donor": "H₂O", "B3LYP-D4_lengths_Å": [2.06, 2.061], "ωB97M-V_bond_orders": [0.3, 0.3]}], "ωB97M-V_charges_e": {"Au": 1.45, "C₂H₈N₂": 1.02, "H₂O, on average": 0.26}, "most_positive_proton": {"on": "O", "ωB97M-V_charge_e": 0.472, "B3LYP-D4_bond_length_Å": 0.979}, "ωB97M-V_levels_eV": {"highest filled": -12.817, "lowest empty": -2.295}, "ωB97M-V_dipole_D": 1.33, "ωB97M-V_SMD_solvation_energy_kJ_per_mol": -1953.5, "CCSD_T1_diagnostic": 0.0133, "B3LYP-D4_zero_point_energy_kJ_per_mol": 444.9, "symmetry_number": 2, "searched": {"relaxations by the learned potential": 176, "constitutions ranked by DFT": 6, "forms that DFT began to relax": 9}, "B3LYP-D4_harmonic_wavenumbers_cm⁻¹": "60 100 149 167 174 185 210 298 329 467 480 494 585 592 696 719 775 823 884 889 891 896 983 1040 1055 1128 1187 1226 1268 1308 1323 1376 1431 1446 1453 1552 1554 1579 1597 3099 3100 3165 3176 3401 3405 3471 3473 3643 3648 3712 3714", "B3LYP-D4_atoms_Å": "Au 0.000 0.000 0.000; N 1.324 1.484 -0.369; C 1.574 1.586 -1.845; C 0.242 1.391 -2.530; N -0.342 0.118 -1.991; H 0.900 2.347 0.006; H 2.192 1.312 0.159; H 2.287 0.795 -2.113; H 2.015 2.569 -2.058; H -0.460 2.201 -2.291; H 0.340 1.296 -3.620; H -1.354 0.047 -2.174; H 0.106 -0.712 -2.409; O 0.472 -0.005 2.006; O -1.401 -1.493 0.228; H -0.992 -2.352 0.461; H -0.258 0.343 2.558; H -2.037 -1.285 0.944; H 0.665 -0.906 2.338", "its_clusters_with_outer_waters": [{"hydrogen_bonds_given_to_the_outer_waters": 8, "hydrogen_bonds_taken_from_them": 0, "ωB97M-V_charge_on_them_e": 0.7, "B3LYP-D4_bonds_to_the_centre_Å": {"amine N of C₂H₈N₂": [2.022, 2.024], "H₂O": [2.035, 2.041]}, "ωB97M-V_chemical_potential_less_that_with_no_outer_waters_kJ_per_mol": -90.8}], "the_first_cluster's_B3LYP-D4_atoms_Å": "Au 0.000 0.000 0.000; N 0.694 1.702 -0.843; C 0.995 1.461 -2.285; C -0.078 0.547 -2.836; N -0.199 -0.622 -1.916; H -0.090 2.364 -0.709; H 1.544 2.042 -0.327; H 1.985 0.989 -2.340; H 1.027 2.426 -2.811; H -1.054 1.051 -2.859; H 0.164 0.187 -3.846; H -1.119 -1.113 -2.046; H 0.578 -1.294 -2.029; O 0.407 0.708 1.864; O -0.871 -1.709 0.696; H -0.189 -2.366 1.059; H -0.438 1.024 2.342; H -1.583 -1.472 1.374; H 0.922 -0.002 2.381; O -2.809 -1.543 -2.204; H -3.169 -0.920 -1.526; H -2.995 -2.429 -1.859; O 1.940 -1.110 2.823; H 1.659 -1.997 2.507; H 2.236 -1.200 3.763; O 3.508 -0.440 0.653; H 3.054 -0.677 1.499; H 4.436 -0.688 0.782; O -2.822 -0.790 2.122; H -2.546 0.064 2.541; H -3.357 -1.272 2.771; O -3.572 0.316 -0.323; H -3.448 -0.118 0.553; H -4.515 0.538 -0.366; O -1.900 3.352 4.835; H -1.098 3.331 5.382; H -2.625 3.183 5.457; O -2.012 2.589 0.144; H -2.494 3.398 -0.088; H -2.604 1.847 -0.126; O 1.097 -3.255 1.309; H 1.562 -3.089 0.447; H 0.989 -4.214 1.398; O 3.124 2.271 0.381; H 3.339 1.317 0.530; H 3.060 2.657 1.268; O -1.812 1.633 2.730; H -1.852 2.254 3.500; H -1.980 2.156 1.908; O 2.768 -1.351 5.406; H 3.728 -1.246 5.510; H 2.385 -0.692 6.006; O 2.177 -2.260 -0.982; H 2.730 -1.595 -0.506; H 2.796 -2.765 -1.530"}], "notes_on_the_results": {"doubts": ["C₂H₈N₂: In a cluster with outer waters: It has an imaginary wavenumber of 102i cm⁻¹, which was counted as real, so it may not be a minimum."]}, "run_times": ["a search by a learned potential (OrbMol-v2, with a cheap continuum), with single points by B3LYP-D4 in C-PCM water in PySCF, 3 runs (3 to 13 atoms): 18 to 87 s each on 8 vCPUs (AMD EPYC, Intel Xeon).", "relaxation of the likeliest forms by B3LYP-D4 in C-PCM water, in PySCF, 3 runs (3 to 13 atoms): 17 to 356 s each on 4 vCPUs (AMD EPYC).", "a search by a learned potential (OrbMol-v2, with a cheap continuum), with single points and forces by B3LYP-D4 in C-PCM water in PySCF, 2 runs (16 to 22 atoms): 75 to 288 s each on 8 vCPUs (AMD EPYC, Intel Xeon).", "relaxation of the likeliest forms by B3LYP-D4 in C-PCM water, in PySCF, 2 runs (16 to 22 atoms): 182 to 552 s each on 8 vCPUs (AMD EPYC).", "vibrations by B3LYP-D4 in C-PCM water, in PySCF, 3 runs (3 to 13 atoms): 5 to 308 s each on 4 vCPUs (AMD EPYC).", "def2-TZVPD single points in PySCF, in four functionals in SMD water, and in ωB97M-V also in C-PCM and a vacuum, 12 runs (3 to 22 atoms): 11 to 554 s each on 4 vCPUs (AMD EPYC, Intel Xeon).", "a search of outer waters by a learned potential (OrbMol-v2, with a cheap continuum), 7 runs (48 to 55 atoms): 456 to 993 s each on 32 vCPUs (AMD EPYC, Intel Xeon).", "relaxation with outer waters by B3LYP-D4 in C-PCM water, in PySCF, 7 runs (48 to 55 atoms): 734 to 1,024 s each on 16 vCPUs (AMD EPYC, Intel Xeon).", "vibrations with outer waters by B3LYP-D4 in C-PCM water, in PySCF, 11 runs (48 to 55 atoms): 932 to 2,852 s each on 32 vCPUs (AMD EPYC, Intel Xeon).", "def2-TZVPD single points in PySCF, in three functionals in SMD water, 7 runs (48 to 55 atoms): 549 to 2,179 s each on 16 vCPUs (AMD EPYC, Intel Xeon).", "vibrations by B3LYP-D4 in C-PCM water, in PySCF (19 atoms): 290 s on 16 vCPUs (Intel Xeon)."]}